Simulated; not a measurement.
{"compound": "Mo(C6H9N2O)2O2", "formula": "C12H18MoN4O4", "g_per_mol": 378.3, "ligands_with_charges_guessed_from_their_bond_lengths": {"C6H9N2O": "CC(C)([O-])n1cccn1, bound by 1 N and 1 O", "O": "[O-2], bound by 1 O"}, "crystal": "The start is a measured structure (at 294 K, Ehlert et al., 1998, doi:10.1107/S0108270197015898; COD 2007167). As it's used here, it's in Cc and is made of molecules, with 2 C12H18MoN4O4 in a primitive cell.", "method": "Plane-wave PAW DFT in VASP 6.6.1, at 520 eV, without spin–orbit coupling. rev-vdW-DF2 relaxed the crystal, with its cell and in its starting symmetry unless a mode at Γ proved clearly unstable, and the free molecule. r²SCAN-D4, r²SCAN+rVV10 and, in all but the dearest crystals, PBE0-D4 are single points on those structures. The compound is taken to stay this crystal and to evaporate whole: melting, other crystal forms, the loss of a ligand and decomposition weren't calculated, so a value doesn't show that it can be sublimed. Each molecule is in a cube that keeps it over 9 Å from its images, with a dipole correction. The crystal's k-mesh is 2×2×1 for its energies, in a primitive cell of 7.5×8.0×14.3 Å. PBE0's exact exchange is cut off at 7 Å in both phases. No larger or smaller molecule was tried in the vapour. Its vibrations weren't calculated, so it has no vapour pressure, and the crystal's stability is untested.", "known_errors": ["In a check against measurements, rev-vdW-DF2 met our marks for enthalpies and temperatures, but missed our mark for changes between like compounds. They're mostly halides, carbonyls, cyclopentadienyls and β-diketonates, with no amide or alkoxide. Some vibrations, single points and gases' shapes were redone after its first scores.", "On 69 measured crystals the enthalpy's mean error was 13% in rev-vdW-DF2, 13% in r²SCAN-D4, 19% in r²SCAN+rVV10 and 11% in PBE0-D4, with biases of +8%, +3%, +17% and +3%. Part of that is the measurements', as two of one compound differ by 13% on average, in the 39 that have several. In rev-vdW-DF2 the change between 92 like pairs was off by 14 kJ/mol (81% of its mean size), with the right sign in 40 of the 53 changes of 10 kJ/mol or more.", "On 29, the kelvins at which a measured pressure is reached were off by 8%, 12%, 8% and 12%, in that order of methods, and the pressures by a mean 1.0, 1.6, 1.0 and 1.7 powers of ten. For the 16 metal-organics, hypothetical packings included, log10 of the calculated pressure over the measured one averaged +1.2, +1.9, +0.1 and +2.4, and 9 M(acac)3's entropies of sublimation were 12 to 20% too high, which r²SCAN+rVV10's high enthalpies offset.", "Hypothetical packings were off by 24% in 25 enthalpies and 15% in 6 temperatures, in rev-vdW-DF2. The worst temperature, ZrBr4's, was off by -44%.", "A second DFT program, our DFT code, repeated 44 early crystals' static energies on the same structures. It differed by a mean 1.5% in r²SCAN+rVV10, but was always lower in rev-vdW-DF2: by 4 to 7% for compounds with carbon, and by up to 18% for halides.", "In small crystals, 680 eV (six tested) or finer grids (five) moved the static energies by 0.6% at most. Another 3 Å on the least vacuum and the mesh's least repeat (eleven) moved them by up to 0.3%, or 2% in SbI3. A larger cell for the vibrations moved six crystals' entropies by up to 1.6%, and their lowest optical modes by up to 7%, but in 39 whose first cell had forces of over 0.04 eV/Å it moved the entropy by up to 6%, and in 17 of those a low mode by 10 to 58%. ", "For a random 30 early molecules of over 35 atoms, a longer search of the gas's shapes, from another seed, gained at most 0.6 kJ/mol (0.3% of the static energy). "], "spin": {"net_unpaired_electrons": "0", "about": "No other spin of the crystal's own molecule was calculated."}, "sublimation": [{"change": "Mo(C6H9N2O)2O2, crystal → Mo(C6H9N2O)2O2, gas", "static_energy_kJ_per_mol": {"rev-vdW-DF2": 154.2, "r²SCAN-D4": 147.6, "r²SCAN+rVV10": 162.9, "PBE0-D4": 145.5, "range": "17.4 kJ/mol, 11% of their mean size"}, "enthalpy_at_298_K_kJ_per_mol_guessed_as_2RT_less": {"rev-vdW-DF2": 149.2, "r²SCAN-D4": 142.7, "r²SCAN+rVV10": 157.9, "PBE0-D4": 140.5, "range": "17.4 kJ/mol, 12% of their mean size"}}], "parts_of_the_first_static_energy_kJ_per_mol": {"parting_the_rigid_molecules_in_rev-vdW-DF2": 165.0, "their_relaxing_in_the_gas_in_rev-vdW-DF2": -10.8, "the_D4_term_of_r²SCAN-D4": 71.3, "the_D4_term_of_PBE0-D4": 117.5}, "in_rev-vdW-DF2": {"mean_bonds_Å": {"measured": {"Mo–O": 1.824, "Mo–N": 2.325}, "relaxed_crystal": {"Mo–O": 1.845, "Mo–N": 2.331}, "gas": {"Mo–O": 1.844, "Mo–N": 2.365}}, "crystal": {"density_g_per_cm3": 1.67, "short_contacts_between_molecules_Å": {"O···H": 2.18, "C···H": 2.65, "O···C": 3.06, "Mo···C": 4.1}, "space_group": "Cc", "hall_symbol": "C -2yc", "cell_Å_and_degrees": [14.203, 7.528, 14.274, 90.0, 99.724, 90.0], "fractional_sites": "Mo 0.9720 0.1960 0.7479; O 0.9574 0.9742 0.7720; O 0.5707 0.7698 0.8262; O 0.5202 0.6480 0.6292; O 0.8792 0.3089 0.8160; N 0.5004 0.9411 0.5813; N 0.7559 0.2742 0.6896; N 0.9718 0.4647 0.6660; N 0.8256 0.2080 0.6463; C 0.9301 0.7030 0.5730; C 0.6964 0.2717 0.5365; C 0.9767 0.5816 0.5230; C 0.6765 0.3134 0.6263; C 0.9286 0.6237 0.6618; C 0.7904 0.2074 0.5528; C 0.5382 0.7162 0.4684; C 0.6616 0.8096 0.6094; C 0.7309 0.4510 0.8284; C 0.7491 0.1158 0.8390; C 0.5557 0.7762 0.5717; C 0.7792 0.2880 0.7951; H 0.9032 0.8332 0.5491; H 0.6491 0.2831 0.4684; H 0.9941 0.5877 0.4518; H 0.6127 0.3686 0.6481; H 0.8997 0.6739 0.7224; H 0.8347 0.1617 0.5025; H 0.5750 0.5891 0.4632; H 0.5664 0.8134 0.4226; H 0.9618 0.1971 0.4414; H 0.6891 0.9168 0.5692; H 0.6713 0.8473 0.6850; H 0.7021 0.6872 0.6021; H 0.6526 0.4387 0.8138; H 0.7539 0.4641 0.9057; H 0.7519 0.5715 0.7935; H 0.7904 0.0032 0.8179; H 0.7632 0.1285 0.9169; H 0.6724 0.0892 0.8157"}, "gas": {"Mo(C6H9N2O)2O2": {"search": "The learned potential OrbMol-v2 relaxed 16 shaken starts, with any groups turned, and no other isomer tried. DFT relaxed the shape that it has in the crystal's start, and the potential's lowest. They ended within 0.3 kJ/mol.", "ligand_atoms_at_bonding_distance": "Mo has 2 N and 4 O", "dipole_D": 7.54, "structure_Å": "Mo -0.762 0.156 -0.908; O -1.789 -1.037 -1.586; O -1.027 1.615 -1.770; O -1.788 0.433 0.754; O 0.993 -0.270 -1.702; N -0.127 1.741 1.709; N 1.388 -2.000 -0.207; N 0.572 1.368 0.623; N 0.268 -1.540 0.378; C 1.934 2.451 2.050; C 1.214 -3.096 1.700; C 0.654 2.407 2.593; C 1.987 -2.948 0.553; C 1.830 1.786 0.817; C 0.150 -2.192 1.542; C -2.076 1.043 3.045; C -2.304 2.750 1.173; C 3.163 -1.266 -1.750; C 1.109 -2.505 -2.596; C -1.604 1.479 1.661; C 1.662 -1.491 -1.591; H 2.817 2.897 2.495; H 1.404 -3.762 2.534; H 0.259 2.792 3.527; H 2.901 -3.439 0.237; H 2.582 1.586 0.060; H -0.691 -1.974 2.194; H -3.140 0.779 2.978; H -1.964 1.848 3.786; H -1.510 0.162 3.379; H -2.113 3.592 1.856; H -1.946 3.010 0.167; H -3.386 2.564 1.128; H 3.725 -2.209 -1.687; H 3.342 -0.821 -2.738; H 3.527 -0.575 -0.976; H 0.025 -2.616 -2.456; H 1.299 -2.136 -3.614; H 1.594 -3.486 -2.474"}}}, "run_times": ["r²SCAN single point on a molecule, to choose its spin, in VASP (39 atoms): 80 s on 16 vCPUs (AMD EPYC).", "rev-vdW-DF2 relaxation of a crystal and its cell in VASP (78 atoms): 1,844 s on 16 vCPUs (AMD EPYC).", "single points on a crystal, up to r²SCAN+rVV10, in VASP (78 atoms): 479 s on 16 vCPUs (AMD EPYC).", "single points on a crystal, up to PBE0, in VASP (78 atoms): 4,690 s on 16 vCPUs (AMD EPYC).", "rev-vdW-DF2 single point on a molecule in its crystal's shape, in VASP (39 atoms): 137 s on 16 vCPUs (AMD EPYC).", "a search of a molecule's shapes, with the learned potential OrbMol-v2 (39 atoms): 67 s on 8 vCPUs (AMD EPYC).", "rev-vdW-DF2 relaxation of a molecule in VASP, 2 runs (39 atoms): 1,170 to 1,203 s each on 16 vCPUs (AMD EPYC).", "single points on a molecule, up to r²SCAN+rVV10, in VASP (39 atoms): 395 s on 16 vCPUs (AMD EPYC).", "single points on a molecule, up to PBE0, in VASP (39 atoms): 458 s on 16 vCPUs (AMD EPYC)."]}